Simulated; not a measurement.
{"formula": "CaAg3Al5", "space_group": "Cmcm", "property": "electric field gradients and quadrupole couplings", "method": {"name": "r²SCAN", "program": "dft", "known_error": "In our tests on 74 crystals, 83 quadrupole couplings of various elements lay typically 10% from the measured ones, and within 25% four times in five, though small ones can be far off."}, "notes": ["The gradients are for atoms at rest. Vzz is the tensor's principal value of largest size. A coupling is the size of eQVzz/h, for the isotope's tabulated quadrupole moment Q (Stone, IAEA, INDC(NDS)-0833, 2021). A site's number counts its element's sites in the structure's order."], "caution": "Some of these results are doubtful; see the notes after them.", "values": {"sites": {"Ca": {"Vzz_1e21_V_per_m2": 1.42, "asymmetry": 0.52, "isotope": "43Ca", "quadrupole_coupling_size_MHz": 1.4, "highest_NQR_line_MHz": 0.291}, "Ag1": {"Vzz_1e21_V_per_m2": -6.95, "asymmetry": 0.53}, "Ag2": {"Vzz_1e21_V_per_m2": -5.11, "asymmetry": 0.49}, "Al1": {"Vzz_1e21_V_per_m2": 2.39, "asymmetry": 0.32, "Vzz_axis": "at 80° to its shortest bond (to Ag)", "isotope": "27Al", "quadrupole_coupling_size_MHz": 8.48, "highest_NQR_line_MHz": 2.49}, "Al2": {"Vzz_1e21_V_per_m2": 1.61, "asymmetry": 0.74, "Vzz_axis": "along a", "isotope": "27Al", "quadrupole_coupling_size_MHz": 5.71, "highest_NQR_line_MHz": 1.58}, "Al3": {"Vzz_1e21_V_per_m2": -1.14, "asymmetry": 0.38, "Vzz_axis": "at 23° to its shortest bond (to Ag)", "isotope": "27Al", "quadrupole_coupling_size_MHz": 4.04, "highest_NQR_line_MHz": 1.18}}}, "structure": {"cell": {"a": 4.027, "b": 13.291, "c": 13.16}, "sites": [["Ca", "4c", 0, 0.1435, 0.25], ["Ag", "4c", 0, 0.8507, 0.25], ["Ag", "8f", 0, 0.3853, 0.5577], ["Al", "4a", 0, 0, 0], ["Al", "8f", 0, 0.1945, 0.5595], ["Al", "8f", 0, 0.4375, 0.1479]], "relaxed_in": "r²SCAN", "starting_structure": "a calculated one from the Alexandria database"}, "ground_state": {"method": "r²SCAN", "program": "dft", "energy_above_hull_meV_per_atom": 78, "magnetic_order": "none"}, "notes_on_the_results": {"notes": ["By Löwdin's projections, Al1's p orbital along the axis of Vzz holds 0.68 electrons, and the two across it 0.85 each on average; Al2's p orbital along the axis of Vzz holds 0.72 electrons, and the two across it 0.87 each on average; Al3's p orbital along the axis of Vzz holds 0.88 electrons, and the two across it 0.79 each on average. These counts move charge from anions to cations, so they compare only between sites with like neighbours, and to about 0.03 electron. In our tests an imbalance of under 0.2 electron followed the gradient poorly.", "At Ca, Ag1 and Ag2, a coarser mesh of k-points may change the gradient by up to a quarter, or by 0.04 × 10²¹ V/m² where it is small."]}, "run_times": {"this_property": ["r²SCAN single point with electric field gradients, 2 runs (18 atoms): 17 s (288 k-points) and 29 s (576 k-points) on 16 vCPUs (Intel Xeon).", "r²SCAN single point (18 atoms, 288 k-points): 22 s on 16 vCPUs (Intel Xeon).", "Together these used 18 vCPU-minutes."]}}